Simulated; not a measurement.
{"formula": "ZrCrRuAl", "space_group": "F-43m", "property": "orbital make-up of the electronic states", "method": {"name": "r²SCAN, with Löwdin's projections of the states", "program": "our DFT code", "known_error": "In our tests on 61 crystals, our DFT code and VASP agreed within 0.05 eV on a centre and 1 point on a share nine times in ten, but another choice of orbitals often changes a share by 10 to 60% of itself, and typically moves a centre by 0.1 eV, or by 0.3 for an early metal's d and 0.7 for a metal's p."}, "notes": ["Our DFT code projects the states on free atoms' orbitals, made orthogonal by Löwdin's method, and our own script averages over energy, so counts and shares are approximate.", "A shell's centre is the mean energy of the middle 80% of its filled states, over all its element's atoms, and its marks are the means around their 10% and 90% points. Its count includes its share of the bonds, so a formally empty shell has one too.", "The shares of the highest filled and the lowest empty state are means over any states that are degenerate with them. Those within 0.3 eV can differ, since a flatter band nearby can outweigh that state.", "The rest of the states lies in shells that aren't named, such as most elements' outer s, or in no orbital, as between the atoms. Most metals' empty p shells aren't projected on, so their neighbours' counts and shares take in part of that weight.", "The remaining notes are on the crystal's structure and ground state.", "r²SCAN puts the magnetic metals Cr, Fe and Co too low in energy beside many of their compounds, so one that has been made can seem unstable, most of all where that element is among its competing phases.", "In an intermetallic compound, boride, carbide or silicide of a transition metal, the gap in r²SCAN can be too wide as well as too narrow.", "r²SCAN can choose the wrong magnetic order, or give one to a crystal that really has none."], "values": {"filled_shells": {"Zr 4d": {"electrons_per_atom": 3.1, "centre_eV": -2.46, "lower_mark_eV": -4.9, "upper_mark_eV": -0.8}, "Cr 3d": {"electrons_per_atom": 5.0, "centre_eV": -2.36, "lower_mark_eV": -3.9, "upper_mark_eV": -1.1}, "Ru 4d": {"electrons_per_atom": 7.4, "centre_eV": -2.37, "lower_mark_eV": -4.1, "upper_mark_eV": -1.1}, "Al 3p": {"electrons_per_atom": 2.4, "centre_eV": -2.91, "lower_mark_eV": -4.8, "upper_mark_eV": -0.8}}, "shares_within_0.3_eV_of_the_valence_band_top_percent": {"Al 3p": 28, "Zr 4d": 25, "Ru 4d": 20, "Cr 3d": 15, "the rest": 11}, "shares_within_0.3_eV_of_the_conduction_band_bottom_percent": {"Cr 3d": 42, "Ru 4d": 39, "Zr 4d": 10, "Al 3p": 6, "the rest": 3}, "shares_of_the_highest_filled_state_percent": {"Zr 4d": 55, "Ru 4d": 18, "Cr 3d": 14, "the rest": 13}, "shares_of_the_lowest_empty_state_percent": {"Cr 3d": 52, "Ru 4d": 45, "Zr 4d": 2}, "other_spins_edge_below_the_valence_band_top_eV": 0.59, "other_spins_edge_above_the_conduction_band_bottom_eV": 0.38, "top_and_bottom_have_opposite_spins": false}, "structure": {"cell": {"a": 6.313}, "sites": [["Zr", "4a", 0, 0, 0], ["Cr", "4c", 0.25, 0.25, 0.25], ["Ru", "4d", 0.75, 0.75, 0.75], ["Al", "4b", 0.5, 0.5, 0.5]], "relaxed_in": "r²SCAN", "starting_structure": "a calculated one from the Open Quantum Materials Database"}, "ground_state": {"method": "r²SCAN", "program": "our DFT code", "energy_above_hull_meV_per_atom": 13, "magnetic_order": "ferromagnetic"}, "notes_on_the_results": {"notes": ["Energies are from the valence-band top, and states are counted down to −12 eV, or −17 for Zr 4d, Cr 3d and Al 3p. A shell may have gaps between its marks, so its centre is a mean and needn't be a level. Weight in a distant band can pull a mark far out, and the centre too."]}, "run_times": {"this_property": ["Our DFT code, r²SCAN single point with density of states (4 atoms, 8×8×8 k-mesh, 15×15×15 k-mesh for the density of states, spin-polarised): 39 s on 4 vCPUs (Intel Xeon)."]}}